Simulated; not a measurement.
{"formula": "YHfIrO6", "space_group": "P-31c", "property": "band gap and magnetic moments under pressure", "method": {"name": "r²SCAN, from cells of slightly less and more volume with the shape and atoms relaxed, at 0 K", "program": "dft", "known_error": "In our tests of r²SCAN on nine mostly stiff crystals without moments, the gap's dE/d ln V was on average 1.0 eV from the measured one and its dE/dP 7 meV per GPa, though a soft crystal's error per GPa can be many times that, and those tests say nothing of a magnet's slopes."}, "notes": ["The slopes leave out spin–orbit coupling, which can change them.", "The remaining notes are on the crystal's structure and ground state.", "The magnetic orders were compared without spin–orbit coupling, which is strong on Ir, and can change which is lowest.", "r²SCAN can choose the wrong magnetic order, or give one to a crystal that really has none."], "caution": "Some of these results are doubtful; see the notes after them.", "values": {"gap_slope_with_pressure_meV_per_GPa": -5.8, "gap_slope_with_log_volume_eV": 0.91, "least_direct_gap_slope_with_log_volume_eV": 0.93, "log_moment_slope_with_log_volume": 0.25, "hydrostatic_bulk_modulus_GPa": 155}, "structure": {"cell": {"a": 5.251, "c": 9.773}, "sites": [["Y", "2b", 0, 0, 0], ["Hf", "2c", "1/3", "2/3", 0.25], ["Ir", "2d", "2/3", "1/3", 0.25], ["O", "12i", 0.0161, 0.3604, 0.6375]], "relaxed_in": "r²SCAN", "starting_structure": "a calculated one from the Alexandria database"}, "ground_state": {"method": "r²SCAN", "program": "dft", "energy_above_hull_meV_per_atom": 95, "band_gap_eV": 0.29, "band_gap_with_spin_orbit_eV": 0.24, "magnetic_order": "antiferromagnetic"}, "notes_on_the_results": {"notes": ["With 1% less and more volume (steps of 0.01 in ln V), and the shape and atoms relaxed, in the same magnetic order, the pressure changes by +1.58 and −1.52 GPa, which is a bulk modulus of 155 GPa. Each 1% of volume changes a by 0.19% and c by 0.62%.", "The r²SCAN gap changes by −9 meV when squeezed and by +9 meV when stretched, so dE/d ln V is 0.91 eV and dE/dP is −5.8 meV per GPa.", "The least direct gap changes by −9 meV when squeezed and by +10 meV when stretched, so its dE/d ln V is 0.93 eV and its dE/dP is −6.0 meV per GPa.", "The integral of the spin density's size, which is 0.22 μB per atom, changes by −0.26% when squeezed and by +0.25% when stretched, so d ln m/d ln V is 0.25.", "A slope of under 1 eV in the volume is within the method's error, so even its sign is unsure.", "The remaining notes are on the crystal's structure and ground state.", "A distortion to a lower symmetry strains the crystal by up to 0.7% and shifts atoms by up to 0.06 Å, which is averaged out in the structure that is given.", "Without a U, the gap in r²SCAN of a compound with moments on an open d shell can be several times too narrow.", "By the formula's charges, its Ir has four 5d electrons, and in an octahedron spin–orbit coupling usually leaves such an ion with no moment (J = 0). So the real crystal may well have no moments on Ir, and no order of them. In our tests K₂OsBr₆ and Ba₂YIrO₆ kept their moments even with the coupling, though both are really non-magnetic (Warzanowski et al., doi:10.1103/PhysRevB.108.125120, 2023; and Hammerath et al., arXiv:1707.06027, 2017)."]}, "run_times": {"this_property": ["r²SCAN relaxation in a fixed cell, 7 runs (18 atoms, 160 k-points, spin-polarised): from 29 s (1 step) to 2.1 min (6 steps) on 16 vCPUs (AMD EPYC), summing to 8.6 min.", "r²SCAN single point with band energies, 3 runs (18 atoms, 160 k-points, bands at 167 k-points, spin-polarised): 56 to 63 s each on 16 vCPUs (AMD EPYC), summing to 2.9 min.", "Together these used 3.1 vCPU-hours."]}}